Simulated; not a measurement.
{"formula": "Pd8SbTe2", "space_group": "C2/m", "property": "Bader charges", "method": {"name": "r²SCAN, with Bader's analysis of the density", "program": "our DFT code", "known_error": "In our tests on over 100 crystals, our DFT code's and VASP's mean charges of an element differed by 0.01 e in the median, and by about 0.3 e at most, in perchlorates, where our DFT code's match a calculation with all the electrons."}, "notes": ["Sites are numbered by element in the order of the structure's list, and are given only where an element's atoms differ by 0.05 e or more.", "A Bader charge is not an oxidation state: in a salt it's usually smaller, and in an alloy it also counts how the atoms share the space.", "Our own script averages the atoms' charges, and gives any maximum of the density on a bond between two like atoms of a non-metal or metalloid to those atoms.", "Electrons between the atoms, as in an electride, count as an atom's unless the density has a maximum there.", "The values leave out spin–orbit coupling."], "structure": {"cell": {"a": 15.19, "b": 4.176, "c": 6.263, "beta": 107.67}, "sites": [["Pd", "4i", 0.0856, 0, 0.4472], ["Pd", "4i", 0.1767, 0, 0.9274], ["Pd", "4i", 0.3562, 0, 0.7974], ["Pd", "4i", 0.4644, 0, 0.2533], ["Sb", "2a", 0, 0, 0], ["Te", "4i", 0.3067, 0, 0.3401]], "relaxed_in": "r²SCAN", "starting_structure": "a calculated one from the Alexandria database"}, "values": {"mean_charges_e": {"Pd": -0.15, "Sb": 0.64, "Te": 0.27}, "charges_of_unlike_sites_e": {"Pd1": -0.15, "Pd2": -0.14, "Pd3": -0.12, "Pd4": -0.18}, "mean_basin_volumes_Å3": {"Pd": 16.4, "Sb": 17.4, "Te": 20.4}}, "ground_state": {"method": "r²SCAN", "program": "our DFT code", "energy_above_hull_meV_per_atom": 32, "magnetic_order": "none"}, "run_times": {"this_property": ["Our DFT code, r²SCAN single point with Bader charges (11 atoms, 512 k-points): 22 s on 16 vCPUs (AMD EPYC)."]}}